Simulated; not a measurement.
{"series": "A free film of rock salt (Fm-3m) MgO with (100) faces, 7 layers of cations thick, in a 3×3 cell, at its crystal's own lattice, bare, doped with 1 × (a dopant's neutral group) in the cell", "what_changes": "the dopant", "about": "These values are gathered from the members' own records, and the series may have further members that aren't given here. A pair of members is compared in the methods that have both. The methods disagree on it if two put it in opposite orders, each by more than any stated margin, and it's otherwise too close to tell if one is within that margin. Signs are counted likewise. A percentage is null where the mean size is within the margin. Agreement between methods doesn't show that they're right.", "quantities": [{"quantity": "the segregation energy from the middle to the top layer, in eV for each atom of the first-named dopant", "methods_and_checks": ["Single points, in VASP unless another code is named, on r²SCAN+rVV10 structures that the learned potential PET-MAD searched, at 0 K with static nuclei. One-shot HSE06 is HSE06's energy and levels on r²SCAN+rVV10's orbitals, without self-consistency. Each member is in the lowest form that was found to keep its phase and its dopants' depth, and their sites in those needn't be alike. r²SCAN+rVV10's segregation energies, against 4 estimated from annealed surfaces (Y in ZrO2 and Al2O3, Ca in MgO and Mg in Al2O3): 143% off on average (our mark is 50%), and 3 are too large in size; 4 of 4 have the right sign. This missed our marks. Their trends across dopants, and the solution energies, are unchecked. A search with twice the effort, from another seed, found a lower form, by over 0.05 eV a cell, in 3 of 35 of the dopants' depths that keep their phase. The largest gain was 1.05 eV a cell, or 70% of their mean solution energy."], "members": [{"member": "1 Ba for Mg", "r²SCAN+rVV10": -5.697, "r²SCAN": -5.763, "PBEsol": -5.022, "LDA": -5.087, "one-shot HSE06": -5.518}, {"member": "1 Be for Mg", "r²SCAN+rVV10": -0.229, "r²SCAN": -0.221, "PBEsol": -0.16, "LDA": -0.23, "one-shot HSE06": -0.221}, {"member": "1 Ca for Mg", "r²SCAN+rVV10": -1.107, "r²SCAN": -1.123, "PBEsol": -0.955, "LDA": -0.982, "one-shot HSE06": -1.096}, {"member": "1 Sr for Mg", "r²SCAN+rVV10": -2.762, "r²SCAN": -2.793, "PBEsol": -2.424, "LDA": -2.428, "one-shot HSE06": -2.678}, {"member": "1 Zn for Mg", "r²SCAN+rVV10": -0.156, "r²SCAN": -0.185, "PBEsol": -0.171, "LDA": -0.159, "one-shot HSE06": -0.211}], "agreement": {"margin": 0.03, "all methods": {"on_each_member's_sign": {"agree": 5, "disagree": 0}, "on_each_pair's_order": {"agree": 9, "disagree": 0, "too_close_to_tell": 1}}, "r²SCAN against r²SCAN+rVV10": {"on_each_member's_sign": {"agree": 5, "disagree": 0}, "on_each_pair's_order": {"agree": 10, "disagree": 0}, "mean_difference": -0.0268, "mean_absolute_difference_as_percent_of_the_mean_size": 1.5, "mean_absolute_difference_in_changes_between_members_as_percent_of_their_mean_size": 1.2}, "PBEsol against r²SCAN+rVV10": {"on_each_member's_sign": {"agree": 5, "disagree": 0}, "on_each_pair's_order": {"agree": 9, "disagree": 0, "too_close_to_tell": 1}, "mean_difference": 0.244, "mean_absolute_difference_as_percent_of_the_mean_size": 12.6, "mean_absolute_difference_in_changes_between_members_as_percent_of_their_mean_size": 12.1}, "LDA against r²SCAN+rVV10": {"on_each_member's_sign": {"agree": 5, "disagree": 0}, "on_each_pair's_order": {"agree": 10, "disagree": 0}, "mean_difference": 0.213, "mean_absolute_difference_as_percent_of_the_mean_size": 10.8, "mean_absolute_difference_in_changes_between_members_as_percent_of_their_mean_size": 11.5}, "one-shot HSE06 against r²SCAN+rVV10": {"on_each_member's_sign": {"agree": 5, "disagree": 0}, "on_each_pair's_order": {"agree": 9, "disagree": 0, "too_close_to_tell": 1}, "mean_difference": 0.0454, "mean_absolute_difference_as_percent_of_the_mean_size": 3.4, "mean_absolute_difference_in_changes_between_members_as_percent_of_their_mean_size": 4.0}}}, {"quantity": "the segregation energy from the middle to the second layer, in eV for each atom of the first-named dopant", "methods_and_checks": ["Single points, in VASP unless another code is named, on r²SCAN+rVV10 structures that the learned potential PET-MAD searched, at 0 K with static nuclei. One-shot HSE06 is HSE06's energy and levels on r²SCAN+rVV10's orbitals, without self-consistency. Each member is in the lowest form that was found to keep its phase and its dopants' depth, and their sites in those needn't be alike. r²SCAN+rVV10's segregation energies, against 4 estimated from annealed surfaces (Y in ZrO2 and Al2O3, Ca in MgO and Mg in Al2O3): 143% off on average (our mark is 50%), and 3 are too large in size; 4 of 4 have the right sign. This missed our marks. Their trends across dopants, and the solution energies, are unchecked. A search with twice the effort, from another seed, found a lower form, by over 0.05 eV a cell, in 3 of 35 of the dopants' depths that keep their phase. The largest gain was 1.05 eV a cell, or 70% of their mean solution energy."], "members": [{"member": "1 Ba for Mg", "r²SCAN+rVV10": -0.486, "r²SCAN": -0.483, "PBEsol": -0.375, "LDA": -0.39, "one-shot HSE06": -0.407}, {"member": "1 Be for Mg", "r²SCAN+rVV10": -0.084, "r²SCAN": -0.078, "PBEsol": -0.051, "LDA": -0.105, "one-shot HSE06": -0.071}, {"member": "1 Ca for Mg", "r²SCAN+rVV10": -0.05, "r²SCAN": -0.052, "PBEsol": -0.034, "LDA": -0.021, "one-shot HSE06": -0.037}, {"member": "1 Sr for Mg", "r²SCAN+rVV10": -0.143, "r²SCAN": -0.143, "PBEsol": -0.112, "LDA": -0.111, "one-shot HSE06": -0.122}, {"member": "1 Zn for Mg", "r²SCAN+rVV10": -0.043, "r²SCAN": -0.047, "PBEsol": -0.042, "LDA": -0.05, "one-shot HSE06": -0.041}], "agreement": {"margin": 0.03, "all methods": {"on_each_member's_sign": {"agree": 4, "disagree": 0, "too_close_to_tell": 1}, "on_each_pair's_order": {"agree": 6, "disagree": 0, "too_close_to_tell": 4}}, "r²SCAN against r²SCAN+rVV10": {"on_each_member's_sign": {"agree": 5, "disagree": 0}, "on_each_pair's_order": {"agree": 8, "disagree": 0, "too_close_to_tell": 2}, "mean_difference": 0.0006, "mean_absolute_difference_as_percent_of_the_mean_size": 1.9, "mean_absolute_difference_in_changes_between_members_as_percent_of_their_mean_size": 2.6}, "PBEsol against r²SCAN+rVV10": {"on_each_member's_sign": {"agree": 5, "disagree": 0}, "on_each_pair's_order": {"agree": 7, "disagree": 0, "too_close_to_tell": 3}, "mean_difference": 0.0384, "mean_absolute_difference_as_percent_of_the_mean_size": 23.8, "mean_absolute_difference_in_changes_between_members_as_percent_of_their_mean_size": 24.2}, "LDA against r²SCAN+rVV10": {"on_each_member's_sign": {"agree": 4, "disagree": 0, "too_close_to_tell": 1}, "on_each_pair's_order": {"agree": 8, "disagree": 0, "too_close_to_tell": 2}, "mean_difference": 0.0258, "mean_absolute_difference_as_percent_of_the_mean_size": 23.0, "mean_absolute_difference_in_changes_between_members_as_percent_of_their_mean_size": 27.9}, "one-shot HSE06 against r²SCAN+rVV10": {"on_each_member's_sign": {"agree": 5, "disagree": 0}, "on_each_pair's_order": {"agree": 8, "disagree": 0, "too_close_to_tell": 2}, "mean_difference": 0.0256, "mean_absolute_difference_as_percent_of_the_mean_size": 15.9, "mean_absolute_difference_in_changes_between_members_as_percent_of_their_mean_size": 16.5}}}, {"quantity": "the segregation energy from the second to the top layer, in eV for each atom of the first-named dopant", "methods_and_checks": ["Single points, in VASP unless another code is named, on r²SCAN+rVV10 structures that the learned potential PET-MAD searched, at 0 K with static nuclei. One-shot HSE06 is HSE06's energy and levels on r²SCAN+rVV10's orbitals, without self-consistency. Each member is in the lowest form that was found to keep its phase and its dopants' depth, and their sites in those needn't be alike. r²SCAN+rVV10's segregation energies, against 4 estimated from annealed surfaces (Y in ZrO2 and Al2O3, Ca in MgO and Mg in Al2O3): 143% off on average (our mark is 50%), and 3 are too large in size; 4 of 4 have the right sign. This missed our marks. Their trends across dopants, and the solution energies, are unchecked. A search with twice the effort, from another seed, found a lower form, by over 0.05 eV a cell, in 3 of 35 of the dopants' depths that keep their phase. The largest gain was 1.05 eV a cell, or 70% of their mean solution energy."], "members": [{"member": "1 Ba for Mg", "r²SCAN+rVV10": -5.212, "r²SCAN": -5.281, "PBEsol": -4.647, "LDA": -4.697, "one-shot HSE06": -5.111}, {"member": "1 Be for Mg", "r²SCAN+rVV10": -0.145, "r²SCAN": -0.142, "PBEsol": -0.109, "LDA": -0.125, "one-shot HSE06": -0.15}, {"member": "1 Ca for Mg", "r²SCAN+rVV10": -1.057, "r²SCAN": -1.07, "PBEsol": -0.921, "LDA": -0.961, "one-shot HSE06": -1.059}, {"member": "1 Sr for Mg", "r²SCAN+rVV10": -2.619, "r²SCAN": -2.651, "PBEsol": -2.312, "LDA": -2.317, "one-shot HSE06": -2.555}, {"member": "1 Zn for Mg", "r²SCAN+rVV10": -0.114, "r²SCAN": -0.138, "PBEsol": -0.128, "LDA": -0.109, "one-shot HSE06": -0.17}], "agreement": {"margin": 0.03, "all methods": {"on_each_member's_sign": {"agree": 5, "disagree": 0}, "on_each_pair's_order": {"agree": 9, "disagree": 0, "too_close_to_tell": 1}}, "r²SCAN against r²SCAN+rVV10": {"on_each_member's_sign": {"agree": 5, "disagree": 0}, "on_each_pair's_order": {"agree": 9, "disagree": 0, "too_close_to_tell": 1}, "mean_difference": -0.027, "mean_absolute_difference_as_percent_of_the_mean_size": 1.5, "mean_absolute_difference_in_changes_between_members_as_percent_of_their_mean_size": 1.3}, "PBEsol against r²SCAN+rVV10": {"on_each_member's_sign": {"agree": 5, "disagree": 0}, "on_each_pair's_order": {"agree": 9, "disagree": 0, "too_close_to_tell": 1}, "mean_difference": 0.206, "mean_absolute_difference_as_percent_of_the_mean_size": 11.6, "mean_absolute_difference_in_changes_between_members_as_percent_of_their_mean_size": 11.3}, "LDA against r²SCAN+rVV10": {"on_each_member's_sign": {"agree": 5, "disagree": 0}, "on_each_pair's_order": {"agree": 9, "disagree": 0, "too_close_to_tell": 1}, "mean_difference": 0.188, "mean_absolute_difference_as_percent_of_the_mean_size": 10.3, "mean_absolute_difference_in_changes_between_members_as_percent_of_their_mean_size": 10.3}, "one-shot HSE06 against r²SCAN+rVV10": {"on_each_member's_sign": {"agree": 5, "disagree": 0}, "on_each_pair's_order": {"agree": 9, "disagree": 0, "too_close_to_tell": 1}, "mean_difference": 0.0204, "mean_absolute_difference_as_percent_of_the_mean_size": 2.5, "mean_absolute_difference_in_changes_between_members_as_percent_of_their_mean_size": 3.0}}}, {"quantity": "the solution energy in the middle, against the dopants' and the host's own compounds, in eV for each atom of the first-named dopant", "methods_and_checks": ["Single points, in VASP unless another code is named, on r²SCAN+rVV10 structures that the learned potential PET-MAD searched, at 0 K with static nuclei. One-shot HSE06 is HSE06's energy and levels on r²SCAN+rVV10's orbitals, without self-consistency. Each member is in the lowest form that was found to keep its phase and its dopants' depth, and their sites in those needn't be alike. r²SCAN+rVV10's segregation energies, against 4 estimated from annealed surfaces (Y in ZrO2 and Al2O3, Ca in MgO and Mg in Al2O3): 143% off on average (our mark is 50%), and 3 are too large in size; 4 of 4 have the right sign. This missed our marks. Their trends across dopants, and the solution energies, are unchecked. A search with twice the effort, from another seed, found a lower form, by over 0.05 eV a cell, in 3 of 35 of the dopants' depths that keep their phase. The largest gain was 1.05 eV a cell, or 70% of their mean solution energy."], "members": [{"member": "1 Ba for Mg", "r²SCAN+rVV10": 5.637, "r²SCAN": 5.718, "PBEsol": 4.971, "LDA": 4.855, "one-shot HSE06": 5.483}, {"member": "1 Be for Mg", "r²SCAN+rVV10": 1.76, "r²SCAN": 1.744, "PBEsol": 1.647, "LDA": 1.746, "one-shot HSE06": 1.754}, {"member": "1 Ca for Mg", "r²SCAN+rVV10": 1.121, "r²SCAN": 1.159, "PBEsol": 0.996, "LDA": 0.835, "one-shot HSE06": 1.133}, {"member": "1 Sr for Mg", "r²SCAN+rVV10": 2.923, "r²SCAN": 2.978, "PBEsol": 2.612, "LDA": 2.436, "one-shot HSE06": 2.877}, {"member": "1 Zn for Mg", "r²SCAN+rVV10": 0.131, "r²SCAN": 0.183, "PBEsol": 0.188, "LDA": 0.139, "one-shot HSE06": 0.232}], "agreement": {"margin": 0.03, "all methods": {"on_each_member's_sign": {"agree": 5, "disagree": 0}, "on_each_pair's_order": {"agree": 10, "disagree": 0}}, "r²SCAN against r²SCAN+rVV10": {"on_each_member's_sign": {"agree": 5, "disagree": 0}, "on_each_pair's_order": {"agree": 10, "disagree": 0}, "mean_difference": 0.042, "mean_absolute_difference_as_percent_of_the_mean_size": 2.1, "mean_absolute_difference_in_changes_between_members_as_percent_of_their_mean_size": 1.6}, "PBEsol against r²SCAN+rVV10": {"on_each_member's_sign": {"agree": 5, "disagree": 0}, "on_each_pair's_order": {"agree": 10, "disagree": 0}, "mean_difference": -0.232, "mean_absolute_difference_as_percent_of_the_mean_size": 11.0, "mean_absolute_difference_in_changes_between_members_as_percent_of_their_mean_size": 12.8}, "LDA against r²SCAN+rVV10": {"on_each_member's_sign": {"agree": 5, "disagree": 0}, "on_each_pair's_order": {"agree": 10, "disagree": 0}, "mean_difference": -0.312, "mean_absolute_difference_as_percent_of_the_mean_size": 13.6, "mean_absolute_difference_in_changes_between_members_as_percent_of_their_mean_size": 16.0}, "one-shot HSE06 against r²SCAN+rVV10": {"on_each_member's_sign": {"agree": 5, "disagree": 0}, "on_each_pair's_order": {"agree": 10, "disagree": 0}, "mean_difference": -0.0186, "mean_absolute_difference_as_percent_of_the_mean_size": 2.8, "mean_absolute_difference_in_changes_between_members_as_percent_of_their_mean_size": 4.4}}}, {"quantity": "the solution energy in the top layer, against the dopants' and the host's own compounds, in eV for each atom of the first-named dopant", "methods_and_checks": ["Single points, in VASP unless another code is named, on r²SCAN+rVV10 structures that the learned potential PET-MAD searched, at 0 K with static nuclei. One-shot HSE06 is HSE06's energy and levels on r²SCAN+rVV10's orbitals, without self-consistency. Each member is in the lowest form that was found to keep its phase and its dopants' depth, and their sites in those needn't be alike. r²SCAN+rVV10's segregation energies, against 4 estimated from annealed surfaces (Y in ZrO2 and Al2O3, Ca in MgO and Mg in Al2O3): 143% off on average (our mark is 50%), and 3 are too large in size; 4 of 4 have the right sign. This missed our marks. Their trends across dopants, and the solution energies, are unchecked. A search with twice the effort, from another seed, found a lower form, by over 0.05 eV a cell, in 3 of 35 of the dopants' depths that keep their phase. The largest gain was 1.05 eV a cell, or 70% of their mean solution energy."], "members": [{"member": "1 Ba for Mg", "r²SCAN+rVV10": -0.06, "r²SCAN": -0.046, "PBEsol": -0.051, "LDA": -0.232, "one-shot HSE06": -0.034}, {"member": "1 Be for Mg", "r²SCAN+rVV10": 1.532, "r²SCAN": 1.523, "PBEsol": 1.487, "LDA": 1.516, "one-shot HSE06": 1.533}, {"member": "1 Ca for Mg", "r²SCAN+rVV10": 0.014, "r²SCAN": 0.036, "PBEsol": 0.041, "LDA": -0.147, "one-shot HSE06": 0.037}, {"member": "1 Sr for Mg", "r²SCAN+rVV10": 0.161, "r²SCAN": 0.185, "PBEsol": 0.187, "LDA": 0.008, "one-shot HSE06": 0.199}, {"member": "1 Zn for Mg", "r²SCAN+rVV10": -0.025, "r²SCAN": -0.002, "PBEsol": 0.018, "LDA": -0.02, "one-shot HSE06": 0.021}], "agreement": {"margin": 0.03, "all methods": {"on_each_member's_sign": {"agree": 2, "disagree": 1, "too_close_to_tell": 2}, "on_each_pair's_order": {"agree": 8, "disagree": 1, "too_close_to_tell": 1}}, "r²SCAN against r²SCAN+rVV10": {"on_each_member's_sign": {"agree": 3, "disagree": 0, "too_close_to_tell": 2}, "on_each_pair's_order": {"agree": 10, "disagree": 0}, "mean_difference": 0.0148, "mean_absolute_difference_as_percent_of_the_mean_size": 5.1, "mean_absolute_difference_in_changes_between_members_as_percent_of_their_mean_size": 2.2}, "PBEsol against r²SCAN+rVV10": {"on_each_member's_sign": {"agree": 3, "disagree": 0, "too_close_to_tell": 2}, "on_each_pair's_order": {"agree": 9, "disagree": 0, "too_close_to_tell": 1}, "mean_difference": 0.012, "mean_absolute_difference_as_percent_of_the_mean_size": 8.4, "mean_absolute_difference_in_changes_between_members_as_percent_of_their_mean_size": 5.8}, "LDA against r²SCAN+rVV10": {"on_each_member's_sign": {"agree": 2, "disagree": 0, "too_close_to_tell": 3}, "on_each_pair's_order": {"agree": 8, "disagree": 1, "too_close_to_tell": 1}, "mean_difference": -0.0994, "mean_absolute_difference_as_percent_of_the_mean_size": 28.3, "mean_absolute_difference_in_changes_between_members_as_percent_of_their_mean_size": 14.8}, "one-shot HSE06 against r²SCAN+rVV10": {"on_each_member's_sign": {"agree": 3, "disagree": 0, "too_close_to_tell": 2}, "on_each_pair's_order": {"agree": 9, "disagree": 0, "too_close_to_tell": 1}, "mean_difference": 0.0268, "mean_absolute_difference_as_percent_of_the_mean_size": 7.5, "mean_absolute_difference_in_changes_between_members_as_percent_of_their_mean_size": 3.1}}}, {"quantity": "the change in the top's vacuum level over the bottom's, with the dopants in the top layer, in eV", "methods_and_checks": ["Single points, in VASP unless another code is named, on r²SCAN+rVV10 structures that the learned potential PET-MAD searched, at 0 K with static nuclei. One-shot HSE06 is HSE06's energy and levels on r²SCAN+rVV10's orbitals, without self-consistency. Each member is in the lowest form that was found to keep its phase and its dopants' depth, and their sites in those needn't be alike. It hasn't been checked against measurements. A search with twice the effort, from another seed, found a lower form, by over 0.05 eV a cell, in 3 of 35 of the dopants' depths that keep their phase. The largest gain was 1.05 eV a cell, or 70% of their mean solution energy. A doped film often has several nearly tied forms, and which is lowest can change the vacuum's step by 1 eV, or as much as its whole size."], "members": [{"member": "1 Ba for Mg", "r²SCAN+rVV10": -1.38, "r²SCAN": -1.39, "PBEsol": -1.3, "LDA": -1.31}, {"member": "1 Be for Mg", "r²SCAN+rVV10": 0.27, "r²SCAN": 0.27, "PBEsol": 0.26, "LDA": 0.26}, {"member": "1 Ca for Mg", "r²SCAN+rVV10": -0.4, "r²SCAN": -0.4, "PBEsol": -0.38, "LDA": -0.38}, {"member": "1 Sr for Mg", "r²SCAN+rVV10": -1.05, "r²SCAN": -1.06, "PBEsol": -0.99, "LDA": -1.0}, {"member": "1 Zn for Mg", "r²SCAN+rVV10": 0.07, "r²SCAN": 0.07, "PBEsol": 0.08, "LDA": 0.08}], "agreement": {"margin": 0.05, "all methods": {"on_each_member's_sign": {"agree": 5, "disagree": 0}, "on_each_pair's_order": {"agree": 10, "disagree": 0}}, "r²SCAN against r²SCAN+rVV10": {"on_each_member's_sign": {"agree": 5, "disagree": 0}, "on_each_pair's_order": {"agree": 10, "disagree": 0}, "mean_difference": -0.004, "mean_absolute_difference_as_percent_of_the_mean_size": 0.6, "mean_absolute_difference_in_changes_between_members_as_percent_of_their_mean_size": 0.7}, "PBEsol against r²SCAN+rVV10": {"on_each_member's_sign": {"agree": 5, "disagree": 0}, "on_each_pair's_order": {"agree": 10, "disagree": 0}, "mean_difference": 0.032, "mean_absolute_difference_as_percent_of_the_mean_size": 5.7, "mean_absolute_difference_in_changes_between_members_as_percent_of_their_mean_size": 5.2}, "LDA against r²SCAN+rVV10": {"on_each_member's_sign": {"agree": 5, "disagree": 0}, "on_each_pair's_order": {"agree": 10, "disagree": 0}, "mean_difference": 0.028, "mean_absolute_difference_as_percent_of_the_mean_size": 5.0, "mean_absolute_difference_in_changes_between_members_as_percent_of_their_mean_size": 4.5}}}]}